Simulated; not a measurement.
{"formula": "La5Bi4Se", "space_group": "Immm", "property": "relaxed structure and formation energy", "method": {"name": "r²SCAN+rVV10", "program": "our DFT code", "known_error": "On compounds with a large volume per atom in our tests, it missed measured formation enthalpies by 0.06 eV per atom and volumes by 1.7% on average. Its competing phases and elements may have used any of our builds. Put on one zero, their energies agreed within 0.13 meV per atom in nine of ten, but about one magnetic run in fifty ended in another state."}, "notes": ["A learned potential took the relaxation's first steps, and DFT finished it. No distortion of lower symmetry was looked for, except any that an order of spins or orbitals brings, so the crystal may be unstable against one.", "The values with spin–orbit coupling rest on a further run, with no atom moved. All the others leave it out. In our tests on six compounds, our DFT code and VASP differed by 0.01 eV per atom on average in the coupling's effect on the formation energy.", "The hull is built from a list of measured and predicted phases of these elements, in the same method. Most of those were relaxed by a learned potential and then loosely by DFT, which in a few left the potential's cell as it was.", "Without spin–orbit coupling, which lowers free atoms of Tl, Pb, Bi and Po, the cohesive energy is too high.", "The states at the Fermi level are averaged over about 0.1 eV.", "A label such as La1 counts that element's sites, in the structure's order.", "The formation energy is relative to double hcp La, rhombohedral Bi and trigonal Se.", "Our list of phases has no other structure of this formula, so none was compared."], "values": {"formation_energy_eV_per_atom": -1.487, "energy_above_hull_meV_per_atom": 12, "cohesive_energy_eV_per_atom": 4.89, "band_gap_eV": 0.0, "states_at_fermi_level_per_eV_per_atom": 0.3, "unenhanced_sommerfeld_coefficient_mJ_per_K2_per_mol_of_atoms": 0.71, "density_g_per_cm3": 7.7, "volume_Å3_per_atom": 34.72, "magnetic_order": "none", "formation_energy_with_spin_orbit_eV_per_atom": -1.476, "band_gap_with_spin_orbit_eV": 0.0, "states_at_fermi_level_with_spin_orbit_per_eV_per_atom": 0.32, "dimensions_of_bonding": 3, "is_polar": false, "nearest_neighbours_Å": {"La–Se": 3.17, "La–Bi": 3.25}, "neighbours": {"La1": "4 Bi at 3.25 Å and 2 Se at 3.27 Å", "La2": "6 Bi (2 at 3.27, 2 at 3.29 and 2 at 3.30 Å) [octahedron]", "La3": "2 Se at 3.17 Å and 4 Bi (2 at 3.27 and 2 at 3.28 Å)", "Bi1": "6 La (2 at 3.25, 2 at 3.27 and 2 at 3.29 Å) [octahedron]", "Bi2": "6 La (2 at 3.27, 2 at 3.28 and 2 at 3.30 Å) [octahedron]", "Se": "6 La (4 at 3.17 and 2 at 3.27 Å) [SeLa₆ octahedron, angles 87 to 93°]"}, "lowest_mixture_of_other_formulas": [{"formula": "LaBi", "space_group": "Fm-3m", "share_of_atoms": 0.8, "formation_energy_eV_per_atom": -1.305, "structure_is_from": "the Materials Project"}, {"formula": "LaSe", "space_group": "Fm-3m", "share_of_atoms": 0.2, "formation_energy_eV_per_atom": -2.274, "structure_is_from": "the Materials Project"}], "energy_above_that_mixture_meV_per_atom": 12}, "structure": {"cell": {"a": 4.61, "b": 6.539, "c": 23.037}, "sites": [["La", "2a", 0, 0, 0], ["La", "4i", 0, 0, 0.2013], ["La", "4i", 0, 0, 0.4052], ["Bi", "4j", 0.5, 0, 0.0995], ["Bi", "4j", 0.5, 0, 0.3039], ["Se", "2d", 0.5, 0, 0.5]], "relaxed_in": "r²SCAN+rVV10", "before_relaxation": {"source": "a calculated one from the Alexandria database", "space_group": "Immm", "cell": {"a": 4.628, "b": 6.569, "c": 23.153}, "sites": [["La", "2a", 0, 0, 0], ["La", "4i", 0, 0, 0.2015], ["La", "4i", 0, 0, 0.4059], ["Bi", "4j", 0.5, 0, 0.0996], ["Bi", "4j", 0.5, 0, 0.304], ["Se", "2d", 0.5, 0, 0.5]]}}, "notes_on_the_results": {"notes": ["The relaxed crystal is itself among the listed phases, one from Alexandria.", "No lower state came from starting with parallel spins."]}, "run_times": {"relaxation_and_ground_state": ["The learned potential PET-MAD, first guess at the structure, which DFT may not use (10 atoms): 7 s on 4 vCPUs (AMD EPYC).", "Our DFT code, r²SCAN+rVV10 single point, 4 runs (10 atoms): from 15 s (96 k-points, light settings) to 2.0 min (288 k-points) on 4 vCPUs, summing to 3.1 min.", "Our DFT code, r²SCAN+rVV10 single point (10 atoms, 96 k-points, spin-polarised, light settings): 13 s on 16 vCPUs (Intel Xeon).", "Our DFT code, r²SCAN+rVV10 relaxation (10 atoms, 120 k-points, 5 steps): 95 s on 4 vCPUs (Intel Xeon Platinum 8488C).", "Our DFT code, r²SCAN+rVV10 single point with band energies (10 atoms, 120 k-points, bands at 117 k-points): 49 s on 4 vCPUs (Intel Xeon 6975P-C).", "Our DFT code, r²SCAN+rVV10 single point with density of states (10 atoms, 64 k-points, 512-point k-mesh for the density of states): 29 s on 4 vCPUs (Intel Xeon 6975P-C).", "Our DFT code, r²SCAN+rVV10+SOC single point with density of states (10 atoms, 64 k-points, 512-point k-mesh for the density of states): 2.1 min on 16 vCPUs (Intel Xeon).", "Together these used 61 vCPU-minutes."]}}